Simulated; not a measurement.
{"formula": "C5H10", "space_group": "P2_1/c", "property": "band gap under pressure", "method": {"name": "r²SCAN+rVV10, from cells of slightly less and more volume with the shape and atoms relaxed, at 0 K", "program": "dft", "known_error": "In our tests of r²SCAN on nine mostly stiff crystals without moments, the gap's dE/d ln V was on average 1.0 eV from the measured one and its dE/dP 7 meV per GPa, though a soft crystal's error per GPa can be many times that."}, "notes": ["Its molecules, chains or layers are only weakly bound to one another, so the modulus, and any slope per GPa, is rough.", "The remaining notes are on the crystal's structure and ground state.", "In a crystal of molecules, the gap in r²SCAN+rVV10 was typically 35 to 45% narrower than by G₀W₀ in our tests."], "caution": "The crystal's structure or ground state is in some doubt; see the notes after the results.", "structure": {"cell": {"a": 9.385, "b": 5.19, "c": 9.784, "beta": 114.27}, "sites": [["C", "4e", 0.1431, 0.1387, 0.3384], ["C", "4e", 0.1678, 0.1339, 0.1932], ["C", "4e", 0.2432, 0.5864, 0.9337], ["C", "4e", 0.337, 0.044, 0.2455], ["C", "4e", 0.3464, 0.6758, 0.8536], ["H", "4e", 0.0201, 0.1223, 0.3185], ["H", "4e", 0.0905, 0.5093, 0.6159], ["H", "4e", 0.1438, 0.1812, 0.6348], ["H", "4e", 0.1698, 0.7431, 0.9426], ["H", "4e", 0.1853, 0.1781, 0.8964], ["H", "4e", 0.315, 0.5231, 0.0481], ["H", "4e", 0.2978, 0.6493, 0.2885], ["H", "4e", 0.3676, 0.5162, 0.654], ["H", "4e", 0.4165, 0.2007, 0.3055], ["H", "4e", 0.4659, 0.7211, 0.9317]], "relaxed_in": "r²SCAN+rVV10", "starting_structure": "a measured one from the Crystallography Open Database"}, "values": {"gap_slope_with_pressure_meV_per_GPa": 218, "gap_slope_with_log_volume_eV": -2.16, "least_direct_gap_slope_with_log_volume_eV": -2.66, "hydrostatic_bulk_modulus_GPa": 9.9}, "ground_state": {"method": "r²SCAN+rVV10", "program": "dft", "energy_above_hull_meV_per_atom": 54, "band_gap_eV": 7.08, "magnetic_order": "none"}, "notes_on_the_results": {"notes": ["With 2% less and more volume (steps of 0.02 in ln V), and the shape and atoms relaxed, the pressure changes by +0.21 and −0.18 GPa, which is a bulk modulus of 9.9 GPa. Each 1% of volume changes a by 0.33%, b by 0.35% and c by 0.30%, and the angles too.", "The r²SCAN+rVV10 gap changes by +44 meV when squeezed and by −43 meV when stretched, so dE/d ln V is −2.16 eV and dE/dP is 218.1 meV per GPa.", "The least direct gap changes by +54 meV when squeezed and by −53 meV when stretched, so its dE/d ln V is −2.66 eV and its dE/dP is 268.1 meV per GPa.", "The remaining notes are on the crystal's structure and ground state.", "Its volume ends 8% smaller than in the measured structure from which it began. The calculation leaves out thermal and zero-point expansion.", "Another structure of this formula, one from the Materials Project in space group Pnma, whose strongest bonds, judged by their lengths, form chains, lies 23 meV per atom below the crystal.", "Another structure of this formula, a measured one (COD 2208541) in space group P2_1/c too, made of separate C₆H₁₂ molecules, lies 6 meV per atom below the crystal."]}, "run_times": {"this_property": ["r²SCAN+rVV10 relaxation in a fixed cell, 9 runs (60 atoms, 100 k-points): from 8 s (1 step) to 32 s (5 steps) on 16 vCPUs, summing to 3.2 min.", "r²SCAN+rVV10 single point with band energies, 3 runs (60 atoms, 24 k-points, bands at 37 k-points): 6 to 11 s each on 16 vCPUs, summing to 27 s.", "Together these used 58 vCPU-minutes."]}}